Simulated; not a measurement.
{"formula": "C11H17CdCl2N3", "space_group": "P-1", "property": "effective masses", "method": {"name": "r²SCAN+rVV10 without spin–orbit coupling or phonons, as the bare bands' conductivity masses, averaged over each edge's carriers at 300 K", "program": "The DFT code and BoltzTraP2 26.3.1"}, "notes": ["A carrier's mass is the harmonic mean over directions.", "The distance to the next band is the least at one k-point, among the states within 0.1 eV of the edge.", "A density-of-states mass gives the effective density of states at 300 K, and can lie under the conductivity mass where a band isn't parabolic.", "Values are capped at 50 mₑ. A heavier mass is only rough, and the interpolation's noise can make it far too light.", "Coordinates of k are in the reciprocal axes of the conventional cell.", "The remaining notes are on the crystal's structure and ground state.", "In a crystal of molecules, the gap in r²SCAN+rVV10 was typically 35 to 45% narrower than by G₀W₀ in our tests."], "structure": {"cell": {"a": 7.521, "b": 8.781, "c": 11.745, "alpha": 98.36, "beta": 104.83, "gamma": 110.72}, "sites": [["N", "2i", 0.0483, 0.4179, 0.3204], ["N", "2i", 0.0463, 0.7116, 0.2731], ["N", "2i", 0.3353, 0.7726, 0.1109], ["H", "2i", -0.0204, 0.8173, 0.0635], ["H", "2i", 0.0754, 0.108, 0.7353], ["H", "2i", 0.0547, 0.6428, 0.9693], ["H", "2i", 0.0653, 0.9263, 0.5736], ["H", "2i", 0.0925, 0.0327, 0.138], ["H", "2i", 0.1821, 0.2518, 0.34], ["H", "2i", 0.212, 0.3394, 0.6788], ["H", "2i", 0.1877, 0.9691, 0.3389], ["H", "2i", 0.2592, 0.7515, 0.921], ["H", "2i", 0.2407, 0.5622, 0.9649], ["H", "2i", 0.3446, 0.8482, 0.5515], ["H", "2i", 0.3642, 0.5913, 0.6129], ["H", "2i", 0.3465, 1.0028, 0.075], ["H", "2i", 0.3618, 0.1147, 0.7793], ["H", "2i", 0.4029, 0.1028, 0.9336], ["H", "2i", 0.4201, 1.0055, 0.2301], ["H", "2i", 0.4274, 0.2973, 0.8978], ["Cd", "2i", 0.2859, 0.6069, 0.2539], ["C", "2i", 0.0582, 0.281, 0.3517], ["C", "2i", 0.0952, 0.3789, 0.6935], ["C", "2i", 0.0608, 0.8768, 0.2599], ["C", "2i", 0.0799, 0.8177, 0.601], ["C", "2i", 0.1, 0.5374, 0.6659], ["C", "2i", 0.1002, 0.9116, 0.1435], ["C", "2i", 0.2145, 0.6763, 0.9841], ["C", "2i", 0.2351, 0.7739, 0.5884], ["C", "2i", 0.2462, 0.631, 0.6216], ["C", "2i", 0.308, 0.9307, 0.1409], ["C", "2i", 0.4509, 0.1828, 0.874], ["Cl", "2i", 0.3534, 0.379, 0.1451], ["Cl", "2i", 0.4126, 0.2099, 0.5651]], "relaxed_in": "r²SCAN+rVV10", "starting_structure": "a measured one from the Crystallography Open Database"}, "values": {"electron_mass_mₑ": 15, "electron_masses_by_direction_mₑ": {"along a": 5.5, "at 7° from [01−1]": "over 50", "at 13° from [111]": "over 50"}, "electron_density_of_states_mass_mₑ": 8.9, "effective_density_of_conduction_states_at_300_K_per_cm3": 6.7e+20, "conduction_bottom_at": "zone-boundary point k = (−0.5, 0.5, 0.5)", "distance_to_the_next_conduction_band_eV": 0.21, "hole_mass_mₑ": 13, "hole_masses_by_direction_mₑ": {"at 20° from [110]": 7.8, "at 11° from [1−10]": 9.9, "normal to the ab plane": "over 50"}, "hole_density_of_states_mass_mₑ": 7.5, "effective_density_of_valence_states_at_300_K_per_cm3": 5.1e+20, "valence_top_at": "zone-boundary point k = (0.5, −0.5, 0)", "distance_to_the_next_valence_band_eV": 0.14}, "ground_state": {"method": "r²SCAN+rVV10", "program": "dft", "energy_above_hull_meV_per_atom": 161, "magnetic_order": "none"}, "notes_on_the_results": {"notes": ["Electrons, whose edge lies at the zone-boundary point k = (−0.5, 0.5, 0.5): 5.49 mₑ along a, 110 at 7° from [01−1] and 170 at 13° from [111], with a harmonic mean of 15.2. Their density-of-states mass, with all bands and valleys, is 8.90 mₑ. At the edge's own wavevector, the next band lies 0.32 eV higher. Among the states within 0.1 eV of the edge, that vertical distance falls to about 0.21 eV.", "The valence band comes within 0.02 eV of its top at the zone-boundary point k = (−0.5, 0.5, 0.5) too.", "Holes, whose edge lies at the zone-boundary point k = (0.5, −0.5, 0): 7.82 mₑ at 20° from [110], 9.87 at 11° from [1−10] and 520 normal to the ab plane, with a harmonic mean of 13.0. Their band comes within 0.02 eV of that edge at the zone-boundary point k = (−0.5, 0.5, 0.5), where the gap counts as direct. Their density-of-states mass, with all bands and valleys, is 7.45 mₑ. At the edge's own wavevector, the next band lies 0.25 eV lower. Among the states within 0.1 eV of the edge, that vertical distance falls to about 0.14 eV.", "The remaining notes are on the crystal's structure and ground state.", "Its volume ends 6% smaller than in the measured structure from which it began. The calculation leaves out thermal and zero-point expansion."], "on_the_method": {"known_error": "We have no test on crystals of molecules or on bands as narrow as its electrons' and holes', whose masses depend strongly on the functional, and whose real carriers often hop as small polarons."}}, "run_times": {"this_property": ["r²SCAN+rVV10 single point with band energies, 4 runs (68 atoms, 18 k-points): from 37 s (bands at 46 k-points) to 84 s (bands at 320 k-points) on 16 vCPUs, summing to 3.6 min.", "BoltzTraP2, band interpolation and Boltzmann transport (68 atoms, 4 bands, 187 irreducible k-points): 3 s on 4 vCPUs (AMD EPYC).", "Together these used 58 vCPU-minutes."]}}